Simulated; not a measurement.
{"material": "amorphous Ti₇₀Zr₃₀ oxide", "family": "amorphous high-κ oxides", "design": {"base": "Ti", "second": "Zr", "second_percent": 30, "third": null, "third_percent": 0, "fourth": null, "fourth_percent": 0, "nitrogen": 0}, "nominal_atomic_percent": {"O": 66.67, "Ti": 23.33, "Zr": 10.0}, "method": "One cell of this glass, which learned potentials quenched from the melt and DFT then relaxed. One cell's values scatter about the glass's. Springs kept the hot anions from pairing. So fast a quench leaves more disorder than a real glass has, and the composition may really crystallise or unmix. VASP then calculated the cells in r²SCAN+rVV10 at one k-point, without spin. A cell counts as relaxed if no force is over 0.15 eV/Å. A learned potential proposes how the ions follow a strain or a field, and directions in which it slides are pinned. That can leave one cell's modulus a fifth too high. The moduli are Voigt's averages, an upper bound. Neighbours are counted within 1.32 times the cation's usual distance to its three nearest anions, and their means are over the cations. The mean bond length averages each kind of bond's median. The formation energy is from the elements' crystals and molecules, whose runs had their own cutoff and k-meshes, with no correction. The electrons' responses are plain r²SCAN's. The spectrum is of independent electrons on a finer mesh, with the empty bands raised by HSE06's shift. Tauc's line is fitted where α is 30,000 to 200,000 per cm, and no gap is given where it ends well below the cells' lowest transitions. The index is at 633 nm, from ε∞ in a finite field, with that spectrum's dispersion.", "check_against_measurements": {"summary": "Against measurements on dense films and bulk glasses of oxides and oxynitrides, this method's mean error, and its root-mean-square error in a change, were: density 1% low and 5% (45 cases); Young's modulus 18% low and 21% (29 cases); index 1% high and 3% (34 cases); dielectric constant κ 3% low and 37% (76 cases); Tauc gap 13% low and 23% (31 cases, and 1 with no value). Over amorphous materials of all sorts, they were 1% high and 2% for 50 bond lengths, and 1% high and 13% for 53 coordination numbers. No formation energy or thermal conductivity was compared.", "properties": {"density": {"bar": "met", "least_change_taken_as_resolved": "12%"}, "Young's modulus": {"bar": "missed, with an error in a change of 21% (23% among films), against a bar of 11% and 64% for predicting no change", "least_change_taken_as_resolved": "26%"}, "refractive index": {"bar": "missed, with an error in a change of 4.1% among films, against a bar of 3.5% and 19% for predicting no change", "least_change_taken_as_resolved": "7%"}, "dielectric constant κ": {"bar": "missed, with an error in a change of 37% (45% among films), against a bar of 15% and 90% for predicting no change", "least_change_taken_as_resolved": "57%"}, "Tauc gap": {"bar": "missed, with an error in a change of 23%, against a bar of 9% and 39% for predicting no change", "least_change_taken_as_resolved": "26%"}, "mean bond length": {"bar": "missed, with an error in a change of 2.7% among films, against a bar of 2% and 22% for predicting no change", "least_change_taken_as_resolved": "4%"}, "mean coordination number": {"bar": "missed, with an error in a change of 13% (15% among films), against a bar of 10% and 69% for predicting no change", "least_change_taken_as_resolved": "17%"}}}, "known_limit": "In the comparison with measurements, five of nine films with much La or Zr had a calculated κ of 1.6 to 1.8 times the measured one, though two of LaLuO₃ had a third too little. So a rise in κ that comes from adding either may not be real.", "atoms_in_the_cell": {"O": 68, "Ti": 24, "Zr": 10}, "density_g_per_cm3": 4.694, "youngs_modulus_gpa": 160.431, "mean_coordination": 6.294, "mean_bond_length_angstrom": 2.027, "formation_energy_ev_per_atom": -3.415, "bulk_modulus_gpa": 146.663, "shear_modulus_gpa": 60.876, "failures": [], "structure_from_the_learned_potential": {"cubic_cell_side_angstrom": 10.38, "positions_angstrom": {"O": [[6.514, 5.523, 2.678], [10.294, 3.719, 4.983], [5.249, 5.754, 7.549], [8.155, 7.423, 1.846], [4.97, 4.03, 4.798], [0.524, 9.073, 9.565], [8.889, 5.199, 3.717], [5.578, 4.703, 10.336], [5.005, 1.718, 4.053], [1.682, 9.035, 4.474], [9.082, 1.966, 6.566], [5.124, 7.123, 1.446], [8.251, 2.086, 1.662], [2.422, 6.785, 3.512], [9.597, 1.454, 8.946], [10.011, 1.249, 3.53], [10.346, 9.208, 2.1], [2.132, 7.863, 1.056], [8.961, 7.667, 4.642], [1.147, 0.28, 7.259], [3.922, 4.72, 2.383], [0.517, 3.639, 2.358], [1.383, 2.983, 8.088], [7.238, 3.649, 6.755], [8.549, 9.503, 7.827], [2.761, 2.353, 6.283], [7.08, 5.763, 5.307], [8.044, 10.161, 0.58], [0.273, 6.213, 1.811], [4.007, 8.744, 3.005], [5.851, 7.574, 9.625], [9.465, 10.028, 5.602], [6.222, 7.898, 4.129], [3.74, 9.538, 10.242], [9.752, 3.638, 9.667], [1.672, 3.727, 0.209], [3.282, 7.606, 8.812], [4.411, 10.009, 5.355], [4.201, 6.861, 5.378], [10.195, 7.38, 7.33], [0.27, 1.319, 1.006], [0.829, 6.136, 5.39], [5.841, 8.655, 7.048], [6.739, 0.685, 5.651], [7.687, 7.21, 7.254], [6.039, 3.053, 1.766], [3.678, 0.313, 7.614], [2.285, 1.571, 4.047], [2.394, 8.588, 6.732], [5.202, 2.236, 7.177], [7.673, 5.104, 8.907], [5.315, 0.342, 1.695], [7.249, 2.518, 9.182], [2.388, 5.687, 7.108], [2.33, 1.153, 9.572], [2.316, 0.16, 1.96], [4.679, 2.087, 10.15], [0.089, 6.103, 9.712], [3.797, 3.883, 8.646], [6.24, 10.369, 8.79], [9.584, 4.644, 7.172], [8.445, 4.745, 1.106], [3.313, 5.72, 10.338], [2.357, 4.181, 4.441], [7.666, 2.918, 4.334], [3.179, 2.483, 1.851], [8.384, 7.504, 9.71], [7.716, 0.021, 3.357]], "Ti": [[5.946, 6.867, 6.185], [3.682, 3.128, 3.655], [2.162, 8.846, 2.672], [9.167, 0.298, 1.874], [3.702, 0.78, 0.792], [6.978, 8.618, 8.683], [3.923, 4.009, 0.667], [3.798, 7.647, 0.281], [9.026, 8.244, 6.356], [8.559, 0.951, 4.732], [3.211, 2.173, 8.044], [8.565, 4.327, 5.402], [5.956, 2.673, 5.402], [7.784, 6.84, 3.539], [2.285, 7.285, 5.472], [1.149, 1.878, 2.607], [0.042, 4.709, 0.666], [8.74, 3.089, 8.206], [9.73, 0.452, 7.441], [3.559, 5.827, 8.424], [0.804, 2.285, 9.806], [5.503, 0.123, 7.063], [7.552, 3.722, 2.402], [9.143, 6.187, 8.376]], "Zr": [[2.234, 9.406, 8.681], [4.575, 6.54, 3.318], [6.699, 1.416, 0.484], [6.935, 6.246, 0.538], [1.363, 4.063, 6.34], [2.505, 0.189, 5.651], [5.931, 3.907, 8.443], [5.588, 10.005, 3.692], [0.74, 5.3, 3.57], [10.091, 7.879, 0.584]]}}, "structure_relaxed_by_dft": {"cubic_cell_side_angstrom": 10.366, "positions_angstrom": {"O": [[6.514, 5.495, 2.69], [10.293, 3.688, 4.969], [5.264, 5.765, 7.525], [8.136, 7.405, 1.856], [4.976, 4.048, 4.774], [0.505, 9.078, 9.571], [8.907, 5.208, 3.727], [5.564, 4.708, 10.302], [5.015, 1.73, 4.034], [1.674, 9.023, 4.483], [9.079, 2.0, 6.572], [5.124, 7.108, 1.45], [8.227, 2.047, 1.633], [2.399, 6.771, 3.512], [9.58, 1.464, 8.957], [9.985, 1.252, 3.536], [10.349, 9.196, 2.119], [2.125, 7.851, 1.054], [8.973, 7.692, 4.622], [1.128, 0.281, 7.251], [3.909, 4.708, 2.355], [0.527, 3.63, 2.354], [1.381, 2.951, 8.084], [7.219, 3.646, 6.725], [8.528, 9.498, 7.826], [2.763, 2.346, 6.272], [7.111, 5.762, 5.323], [8.045, 10.085, 0.575], [0.273, 6.202, 1.8], [3.99, 8.714, 3.014], [5.836, 7.564, 9.611], [9.43, 10.031, 5.612], [6.21, 7.872, 4.149], [3.723, 9.522, 10.23], [9.764, 3.648, 9.662], [1.707, 3.732, 0.196], [3.271, 7.604, 8.798], [4.417, 10.027, 5.357], [4.192, 6.855, 5.369], [10.196, 7.395, 7.329], [0.273, 1.305, 1.016], [0.815, 6.12, 5.395], [5.852, 8.66, 7.047], [6.752, 0.731, 5.695], [7.69, 7.204, 7.257], [6.011, 3.025, 1.715], [3.67, 0.314, 7.623], [2.299, 1.557, 4.038], [2.401, 8.579, 6.731], [5.181, 2.234, 7.168], [7.69, 5.061, 8.867], [5.299, 0.329, 1.674], [7.236, 2.519, 9.163], [2.409, 5.679, 7.067], [2.325, 1.152, 9.578], [2.319, 0.143, 1.966], [4.654, 2.09, 10.095], [0.093, 6.111, 9.699], [3.782, 3.9, 8.62], [6.225, 0.0, 8.816], [9.584, 4.643, 7.158], [8.421, 4.722, 1.101], [3.319, 5.726, 10.306], [2.369, 4.168, 4.432], [7.658, 2.912, 4.308], [3.173, 2.467, 1.835], [8.362, 7.483, 9.694], [7.687, 0.02, 3.365]], "Ti": [[5.958, 6.888, 6.162], [3.694, 3.122, 3.636], [2.106, 8.816, 2.675], [9.132, 0.296, 1.871], [3.672, 0.772, 0.785], [6.976, 8.617, 8.698], [3.883, 3.979, 0.637], [3.792, 7.63, 0.284], [9.014, 8.24, 6.349], [8.529, 0.963, 4.728], [3.215, 2.171, 8.051], [8.573, 4.299, 5.386], [5.954, 2.686, 5.404], [7.789, 6.83, 3.557], [2.276, 7.269, 5.484], [1.143, 1.862, 2.62], [0.083, 4.701, 0.662], [8.72, 3.115, 8.205], [9.702, 0.47, 7.438], [3.572, 5.842, 8.391], [0.788, 2.254, 9.789], [5.499, 0.142, 7.062], [7.512, 3.706, 2.371], [9.144, 6.182, 8.359]], "Zr": [[2.216, 9.393, 8.674], [4.553, 6.512, 3.314], [6.675, 1.376, 0.437], [6.914, 6.225, 0.541], [1.374, 4.045, 6.333], [2.501, 0.2, 5.655], [5.915, 3.906, 8.425], [5.552, 9.971, 3.66], [0.742, 5.298, 3.565], [10.053, 7.872, 0.589]]}}, "run_times": ["melt and quench on the learned potential PET-MAD-S 1.6 (with VASP's single points, to correct its pressure), 5 runs (99 to 102 atoms): 5,714 to 7,668 s each on 4 vCPUs (AMD EPYC).", "r²SCAN+rVV10 relaxation in VASP, 6 runs (99 to 102 atoms): 330 to 1,988 s each on 16 vCPUs (AMD EPYC, Intel Xeon).", "r²SCAN response to a field in VASP, 4 runs (99 to 102 atoms): 1,062 to 1,463 s each on 16 vCPUs (AMD EPYC, Intel Xeon).", "r²SCAN+rVV10 force constants in VASP, 4 runs (99 to 102 atoms): 502 to 1,420 s each on 16 vCPUs (AMD EPYC).", "r²SCAN+rVV10 elastic constants in VASP, 6 runs (99 to 102 atoms): 657 to 2,928 s each on 16 vCPUs (AMD EPYC, Intel Xeon).", "HSE06 levels in VASP, 4 runs (99 to 102 atoms): 178 to 358 s each on 16 vCPUs (AMD EPYC, Intel Xeon).", "r²SCAN optical spectrum in VASP, 4 runs (99 to 102 atoms): 709 to 1,083 s each on 16 vCPUs (AMD EPYC, Intel Xeon).", "melt and quench on the learned potential PET-MAD-S 1.6 (99 atoms): 8,247 s on 4 vCPUs (AMD EPYC)."]}